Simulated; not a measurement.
{"formula": "Au2O(SeO3)2", "space_group": "Pba2", "property": "point defect", "of": {"defect": "Au vacancy"}, "method": {"name": "r²SCAN+rVV10 supercell at one k-point, searched from several starting structures in PBEsol, corrected for its size, and set against HSE06's band edges", "program": "VASP 6.6.1, with our DFT code for the band edges and the permittivity, and pydefect 0.10.1 for the correction", "known_error": "This sort of defect wasn't checked systematically, but donors' levels deeper than 0.1 eV were 0.4 eV from measured ones on average, and anion vacancies' 0.6 eV; formation energies were 0.5 eV off for Schottky and Frenkel pairs, nearly all in halides, and a like calculation of neutral oxygen vacancies was 0.8 eV off."}, "notes": ["Charges from +3 to −3 were calculated, in a supercell of 88 atoms whose images lie 10.5 Å apart. There, at one mean-value k-point, away from Γ, VASP relaxed 38 defect structures with PBEsol, and then, with r²SCAN+rVV10, the best at each charge that the defect held. A relaxation stops, often at its first step in the second functional, once it is predicted to gain under 4 meV more in the first or 8 meV in the second, and that gain is counted. One that runs out of steps may have up to 50 meV left. The size correction (after Kumagai and Oba) uses a static permittivity of 4.3 to 9.6 by axis.", "The remaining notes are on the crystal's structure and ground state.", "In our tests on compounds of Rh, Ir, Pd, Pt or Au with oxygen or a halogen, the gap in r²SCAN+rVV10 was typically 30 to 50% narrower than HSE06's, which may itself be too wide."], "caution": "Some of these results are doubtful; see the notes after them.", "structure": {"cell": {"a": 6.911, "b": 11.419, "c": 3.977}, "sites": [["Au", "4c", 0.1927, 0.0645, 0], ["Se", "4c", 0.1059, 0.3271, 0.2644], ["O", "2a", 0, 0, 0.6879], ["O", "4c", 0.0324, 0.2107, 0.0148], ["O", "4c", 0.1223, 0.6247, 0.3614], ["O", "4c", 0.1587, 0.4173, 0.9298]], "relaxed_in": "r²SCAN+rVV10", "starting_structure": "a calculated one from the Materials Project"}, "values": {"host_band_gap_eV": 3.0, "stable_charges": [1, -1, -2], "further_charges_may_be_stable": true, "transition_levels": [{"charges": "+1/-1", "above_valence_band_eV": 1.3, "below_conduction_band_eV": 1.7}, {"charges": "-1/-2", "above_valence_band_eV": 2.37, "below_conduction_band_eV": 0.63}], "formation_energy_with_fermi_level_at_valence_band_top_eV": {"+1": 2.08, "0": 3.79, "-1": 4.68, "-2": 7.04, "-3": 10.33}, "formation_energy_with_fermi_level_in_mid_gap_eV": 3.18, "growth_for_these_energies": {"chemical_potentials_from_elements_at_0_K_eV": {"Au": 0.0}, "in_equilibrium_with": ["elemental Au", "solid Au₂O₃ from the Materials Project"]}, "unpaired_electrons": {"+1": 0, "-1": 0, "-2": 1}, "capture_of_a_carrier": {"charge_before": 0, "captures": "hole", "zero_phonon_line_eV": 1.71, "relaxation_energy_eV": 1.73, "mean_phonon_energy_meV": null, "huang_rhys_factor": null, "classical_barrier_to_nonradiative_capture_eV": null, "emission_peak_if_radiative_eV": null, "emission_width_at_300_K_eV": null}}, "ground_state": {"method": "r²SCAN+rVV10", "program": "our DFT code", "energy_above_hull_meV_per_atom": 5, "magnetic_order": "none"}, "notes_on_the_results": {"notes": ["Aligned by the mean electrostatic potential, HSE06's valence-band top lies 0.88 eV below r²SCAN+rVV10's, and its conduction-band bottom 0.48 eV above r²SCAN+rVV10's, whose gap is 1.64 eV with the supercell's settings. These values leave out spin–orbit coupling, which widens the ground state's gap by 0.03 eV. Unless it is said below, a deep level stays put while those edges move, so its depth changes by that edge's shift.", "The level (+1/−1) takes more than one electron at once (negative U), and there the charge 0 lies 0.41 eV higher.", "At a charge of −2, with one unpaired electron and 79% of the atoms' spin on one O, its 4 nearest O (at first 1.96 to 2.04 Å away) move by up to 0.6 Å outwards. At a charge of −1, one O atom nearby moves 1.1 Å towards the site, and then has 1 O at 1.41 Å, while one other O atom moves 0.7 Å. At a charge of +1, one O atom nearby moves 2.4 Å, into the empty site, and then has 2 O at 1.37 to 1.49 Å, while one other O atom moves 1.4 Å.", "By these energies the crystal can't form from O₂ at 1000 K and 1 bar (−1.10 eV for O), so, of the growths that its competing phases allow, the one that needs the least of that gas is taken, whether or not it is the best. These energies put the crystal 5 meV per atom above its competing phases of other formulas, which is within the functional's error, so it is taken as level with them, which narrows the chemical potentials' range or fixes them.", "At a charge of 0 the defect can capture a hole from the valence-band top, which frees 1.71 eV. The atoms then rearrange, by 16.8 amu^½ Å in mass-weighted distance, and give 1.73 eV to phonons, which is more than that, so it gives off no light. An atom moves by 1.5 Å or more, so that distance is too long if a like site lies nearer. By the forces that set off that motion, the phonons' mean energy is 10 meV, and so the Huang–Rhys factor is 173. The two states' parabolas cross 0.00 eV up, which is the classical barrier to capture without light. Any error in HSE06's gap passes into these energies. This capture is at the level (+1/0), 1.71 eV above the valence-band top and 1.29 eV below the conduction-band bottom. That isn't among the levels above, since the state at a charge of 0 misses being stable by 0.41 eV where it comes nearest. In that state, with one unpaired electron and 81% of the atoms' spin on one O, one O atom nearby moves 1.4 Å, and then has 1 O at 1.44 Å. One pair of parabolas doesn't describe so long a move, so the phonons' energy, the Huang–Rhys factor and the barrier can't be trusted. The hole is taken from its band's edge, though by this method it first traps itself in this crystal, by 0.26 eV, which would lower the zero-phonon line by as much. In our tests in GaN, this method's emission peaks were 0.15 to 0.9 eV too low.", "At a charge of +3 at least one starting structure didn't settle, or rearranged the whole cell, and is left out. At a charge of −1 or above, the vacancy's holes can bond the anions around it in many ways. So further starting structures brought those anions together, or moved one towards the empty site. The most promising new structures, if any, were also relaxed in r²SCAN+rVV10, and count where it finds them clearly lower. A still lower one isn't ruled out.", "The closed shell at a charge of −3 didn't come out stable, but may be, since in r²SCAN the size correction and the valence-band top's move to HSE06's come to over two thirds of its level's height.", "The size correction reaches 2.7 eV, so the energy at a charge of −3 is less sure. Only the nearest neighbours are listed, so longer bonds may be left out. HSE06 often makes so wide a gap too narrow, by a few tenths of an eV or, in the widest, by over 2 eV, so levels may lie further from one edge or both than is given, and one just inside the true gap may be missed. The edges' error also passes into the formation energies of charged states, and of those with a shallow or localised carrier."]}, "run_times": {"this_property": ["Our DFT code, r²SCAN single point, 2 runs (22 atoms): 20 s (30 k-points) and 49 s (120 k-points) on 4 vCPUs (AMD EPYC).", "Our DFT code, r²SCAN single point with band energies (22 atoms, 30 k-points, bands at 72 k-points): 19 s on 16 vCPUs (AMD EPYC).", "Our DFT code, r²SCAN single point with band energies, 3 runs (22 atoms): from 22 s (30 k-points, bands at 8 k-points) to 32 s (30 k-points, bands at 26 k-points) on 4 vCPUs (AMD EPYC), summing to 81 s.", "Our DFT code, HSE06 single point with band energies (22 atoms, 30 k-points, bands at 2 k-points): 1.9 min on 16 vCPUs (AMD EPYC).", "Our DFT code, r²SCAN DFPT Γ-point phonons, permittivity and Born charges with their ground state (22 atoms, 48 k-points, further k-points of its own for the field's response): 12 min on 4 vCPUs (Intel Xeon Platinum 8124M).", "pydefect, finite-size charge corrections, 41 runs: 2 to 4 s each on 4 vCPUs, summing to 2.0 min.", "Its runs, timed or not, include those on the perfect crystal, and any on an element, but not those behind its hull of competing phases."]}}